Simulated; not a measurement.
{"formula": "Ba2Ag2SeS2", "space_group": "C2/m", "property": "band gap under pressure", "method": {"name": "r²SCAN+rVV10, from cells of slightly less and more volume with the shape and atoms relaxed, at 0 K", "program": "dft", "known_error": "In our tests of r²SCAN on nine mostly stiff crystals without moments, the gap's dE/d ln V was on average 1.0 eV from the measured one and its dE/dP 7 meV per GPa, though a soft crystal's error per GPa can be many times that."}, "notes": ["The remaining notes are on the crystal's structure and ground state.", "r²SCAN+rVV10 puts Cu's and Ag's filled d levels too high, so such a compound's gap is typically 0.6 to 1.1 eV too narrow, and can close."], "caution": "Some of these results are doubtful; see the notes after them.", "structure": {"cell": {"a": 14.774, "b": 4.441, "c": 6.268, "beta": 107.67}, "sites": [["Ag", "4i", 0.0912, 0, 0.6856], ["Ba", "4i", 0.3402, 0, 0.8073], ["Se", "2a", 0, 0, 0], ["S", "4i", 0.3249, 0, 0.3039]], "relaxed_in": "r²SCAN+rVV10", "starting_structure": "a calculated one from the Alexandria database"}, "values": {"gap_slope_with_pressure_meV_per_GPa": 6.5, "gap_slope_with_log_volume_eV": -0.31, "least_direct_gap_slope_with_log_volume_eV": -1.31, "hydrostatic_bulk_modulus_GPa": 46.9}, "ground_state": {"method": "r²SCAN+rVV10", "program": "dft", "energy_above_hull_meV_per_atom": 53, "band_gap_eV": 1.38, "magnetic_order": "none"}, "notes_on_the_results": {"notes": ["With 2% less and more volume (steps of 0.02 in ln V), and the shape and atoms relaxed, the pressure changes by +0.99 and −0.88 GPa, which is a bulk modulus of 46.9 GPa. Each 1% of volume changes a by 0.36%, b by 0.24% and c by 0.37%, and the angles too.", "The r²SCAN+rVV10 gap changes by +8 meV when squeezed and by −4 meV when stretched, so dE/d ln V is −0.31 eV and dE/dP is 6.5 meV per GPa. The two sides differ, so that slope is rough.", "The least direct gap changes by +28 meV when squeezed and by −24 meV when stretched, so its dE/d ln V is −1.31 eV and its dE/dP is 28.0 meV per GPa.", "A slope of under 1 eV in the volume is within the method's error, so even its sign is unsure."]}, "run_times": {"this_property": ["r²SCAN+rVV10 relaxation in a fixed cell, 7 runs (7 atoms, 200 k-points): from 9 s (2 steps) to 15 s (4 steps) on 16 vCPUs (AMD EPYC), summing to 85 s.", "r²SCAN+rVV10 single point with band energies, 3 runs (7 atoms, 48 k-points, bands at 64 k-points): 10 to 12 s each on 4 vCPUs (AMD EPYC), summing to 33 s.", "Together these used 25 vCPU-minutes."]}}